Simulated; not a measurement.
{"property": "core-level binding energies and their shifts (XPS)", "surface": "amorphous Al₂O₃ with 7.2 OH per nm²", "species": "benzaldehyde (benzaldehyde), adsorbed whole. Its O is bonded to 1 Al of the surface.", "structure_from": "r²SCAN+rVV10 in our DFT code relaxed it, after a search with a learned potential. It's the lowest structure found in which the adsorbate stays whole, and its reactions, which may lead lower, weren't searched for. In that functional it lies at -1.21 eV from the clean slab and the free adsorbate.", "series": ["Core levels after adsorption of aldehydes and ketones on amorphous Al₂O₃ with 7.2 OH per nm², changing the groups on the carbonyl", "Core levels after adsorption of substituted benzenes on amorphous Al₂O₃ with 7.2 OH per nm², changing the substituent", "Core levels after adsorption of benzaldehyde on hydroxylated amorphous oxides, changing the oxide"], "slab": "The slab was cut from a glass that the learned potential PET-MAD-S 1.6 quenched from the melt, and that r²SCAN+rVV10 relaxed to zero stress. Its lower part is held, and carries three split water molecules. That potential placed the water, and annealed the slab, and r²SCAN+rVV10 then chose among several forms. Here its cell has 36 Al, 62 O, 20 H and 7 C in all, on 1.11 nm², which makes 0.90 of the added species per nm². This is one patch of 1.1 nm² of one glass, whose sites differ from each other and from other patches'. The clean face is metastable, as a rearranged form of a slab of 111 atoms lies about 1.0 eV lower in r²SCAN+rVV10.", "definition": "A binding energy is the energy that takes one electron out of that atom's core shell, with the other electrons relaxed and the nuclei held, as in the main line of an X-ray photoelectron spectrum (XPS). It counts from the clean face's vacuum level, with the substrate's own lines held where they are on the clean face, as spectra are aligned in practice. A measured spectrum counts from the sample's Fermi level, and so lies several eV lower, so it's the distances between the lines here, the substrate's included, that compare with one. A shift is this line less the other, so that a positive one is a higher binding energy. Its initial-state part is the change in the depth of the shell's Kohn–Sham level without a hole, and its final-state part is the rest, which is negative where the hole is better screened. Satellites, multiplets and vibrations are left out.", "method": "Plane-wave PAW DFT in VASP 6.6.1, in r²SCAN, HSE06 and PBEsol, all on that one structure, with a cutoff of 450 eV, real-space projectors, Gaussian smearing of 0.05 eV, the Γ point, and the Coulomb kernel cut off across the vacuum. The PAW files are Al_GW, O, H and C. Each energy is the difference of two self-consistent total energies, with and without the hole (ΔSCF). The hole is spherical and has no spin, and the rest of the core is frozen. The runs have no spin. The electron leaves the slab. Our own classical correction turns the thin slab, with a hole in every cell, into a thick solid with one hole. It treats the hole as a charge in a layered dielectric (after Komsa and Pasquarello, Phys. Rev. Lett. 110, 095505, 2013), whose permittivity is the slab's own answer to a field in r²SCAN. With a hole the bands' fillings are held, with few or no empty bands, so VASP's warnings of too few bands and of their order are expected. The energy is minimised until a step gains under 3 meV, or for at most 16 steps (twice, if those still gain over 30), in PBEsol from the ground state's orbitals, and then in each other functional from the last one's. That aims at the state which grows out of the ground state, though where the hole pulls an empty level down, electrons can drift into it. Charges are Bader's, from critic2, and count the hole's own. They're only a rough guide to a shift, since a hole makes its atom's basin swell, and the border between two atoms of one element moves easily. So a species' gain of Bader electrons overstates what the hole draws from the slab, most of all where its atom is bonded to the surface. A bond here is a distance within about 0.4 Å of the sum of two covalent radii.", "scale": "The calculation gives only differences, so each functional is made to match one measured line of each element, which no shift depends on: O 1s at 539.9 eV in H2O gas (as given by Ozaki et al., 2016); C 1s at 290.84 eV in CH4 gas (as given by Wang and Chong, 2025); Al 2p3/2 at 72.7 eV from the Fermi level in aluminium (as given by Preobrajenski et al., 2021), with HSE06 made to match r²SCAN on AlCl3 gas instead. ", "known_errors": "Our lab check was on OH, water and small molecules on oxides, half of them on TiO₂. r²SCAN missed 14 measured shifts between two lines of one element in one sample by 0.30 eV on average, or 11% of their mean size (HSE06 by 0.31 eV and PBEsol by 0.29 eV), and by 1.1 at most, and had the right sign in 14 of the 14 of 0.2 eV or more. It missed 4 distances between lines of unlike elements by 0.34 eV on average, or 0.16% (HSE06 by 0.26 eV and PBEsol by 0.53 eV), and by 0.5 at most. That met our own marks. It had no case like this one, with such a species on this sort of substrate, so these values' errors may be larger. The scale of Al is set in a metallic crystal, and carries over to other materials less well. On such scales r²SCAN's binding energies of gases were off from measurements by -0.1 to +0.1 eV for Sn, -1.2 to -0.3 eV for Ti, -1.1 to -0.3 eV for Cr, +0.3 to +0.4 eV for Fe and +0.2 to +0.9 eV for Co (at most 0.3%), and no other element was tested. A distance between such a line and another element's has that error too, and shifts between like compounds should be surer. On the molecules by which we chose the PAW files, r²SCAN's shifts differed on average from those of all-electron PySCF, whose whole core relaxes, by 0.03 eV for O (2%; 8 molecules; 0.05 eV in the final-state part alone), 0.05 eV for C (1%; 10 molecules; 0.03 eV in the final-state part alone) and 0.15 eV for Al (6%; 6 molecules; 0.09 eV in the final-state part alone). In tests on a few insulators and semiconductors, a line moved by 0.03 eV on average and 0.16 at most with the holes twice as far apart, at the same coverage (21 holes, in PBEsol); by 0.03 eV on average and 0.10 at most with a thicker slab (9 holes, in PBEsol); by 0.01 eV on average and 0.08 at most with a finer k-mesh (15 holes, in PBEsol); by 0.03 eV on average and 0.13 at most with a cutoff of 600 eV and exact projectors (9 holes, in r²SCAN). Between our thin slabs of one compound, the distance of the substrate's own lines from each other varies by up to about 0.4 eV (0.7 in SrTiO₃). No shift of a surface species from a free molecule was checked against measurements, and such a one also has the error of the face's vacuum level. The lines are for this coverage, and include the field of the species in the other cells. In three PBEsol tests outside metals, a quarter of the coverage moved a line by 0.14 to 0.37 eV, or 14 to 27% of the species' change to the vacuum level. A line also depends on its structure: bonds 0.02 Å shorter moved one molecule's Hf 4f by 0.22 eV.", "substrate": {"about": "Its own lines are of a hole on one atom near the clean slab's middle, which is only 5 Å under its outermost atoms, moved by their initial-state shifts to the mean of that element's atoms there.", "binding_energy_eV": {"Al 2p3/2": {"r²SCAN": 79.2, "HSE06": 79.16, "PBEsol": 78.93}, "O 1s": {"r²SCAN": 536.03, "HSE06": 535.99, "PBEsol": 536.04}}, "standard_deviation_of_those_atoms'_levels_in_r²SCAN_eV": {"Al": 0.38, "O": 0.44}, "electronic_permittivity_in_the_slab's_middle_in_r²SCAN": 2.8, "change_of_the_vacuum_level_from_the_clean_face's_in_r²SCAN_eV": -0.67}, "lines": [{"line": "O 1s", "atom": "O1", "which_is": "O in benzaldehyde, bonded to C, and to Al of the surface", "atoms_like_it_with_itself": 1, "bond_lengths_ang": {"C": [1.24], "surface Al": [2.0]}, "height_over_the_clean_face's_outermost_heavy_atom_ang": 0.0, "rerun": "So r²SCAN and HSE06 were run again from r²SCAN's own ground state, which stops sooner, with less of that transfer, and those are the values here. Where a transfer is real, the first value may be the better one. PBEsol's correction for the images takes the new dipole too. At first r²SCAN gave 537.77 eV.", "doubt": "Its energy was slow to settle, probably as electrons drifted into a level that the hole pulls down. So every functional's value may include some or all of that transfer, and a measured line may be split, or lie higher. ", "binding_energy_eV": {"r²SCAN": 537.98, "HSE06": 538.01, "PBEsol": 537.92}, "shifts": [{"from": "the substrate's own line", "eV": {"r²SCAN": 1.95, "HSE06": 2.02, "PBEsol": 1.88}, "initial-state_part_in_r²SCAN_eV": 2.05, "final-state_part_in_r²SCAN_eV": -0.1}, {"from": "free benzaldehyde's O bonded to C", "eV": {"r²SCAN": 0.58, "HSE06": 0.61, "PBEsol": 0.43}, "initial-state_part_in_r²SCAN_eV": 1.55, "final-state_part_in_r²SCAN_eV": -0.97}], "in_r²SCAN": {"bader_charge_without_and_with_the_hole_e": [-1.25, -0.75], "species'_gain_of_bader_electrons_with_the_hole": 0.18, "correction_for_the_hole's_images_already_included_eV": 2.96}}, {"line": "C 1s", "atom": "C2", "which_is": "C in benzaldehyde, bonded to H, O and C", "atoms_like_it_with_itself": 1, "bond_lengths_ang": {"H": [1.1], "O": [1.24], "C": [1.44]}, "height_over_the_clean_face's_outermost_heavy_atom_ang": 0.1, "binding_energy_eV": {"r²SCAN": null, "HSE06": null, "PBEsol": null}}, {"line": "C 1s", "atom": "C3", "which_is": "C in benzaldehyde, bonded to H and 2 C", "atoms_like_it_with_itself": 5, "bond_lengths_ang": {"H": [1.08], "C": [1.39, 1.4]}, "height_over_the_clean_face's_outermost_heavy_atom_ang": 1.2, "rerun": "So r²SCAN and HSE06 were run again from r²SCAN's own ground state, which stops sooner, with less of that transfer, and those are the values here. Where a transfer is real, the first value may be the better one. PBEsol's correction for the images takes the new dipole too. At first r²SCAN gave 290.44 eV.", "doubt": "Its energy was slow to settle, probably as electrons drifted into a level that the hole pulls down. So every functional's value may include some or all of that transfer, and a measured line may be split, or lie higher. ", "binding_energy_eV": {"r²SCAN": 290.69, "HSE06": 290.77, "PBEsol": 290.64}, "shifts": [{"from": "free benzaldehyde's C bonded to H and 2 C (the mean of 5 such atoms, at 290.73 eV in r²SCAN, which lie from 290.63 to 290.79)", "eV": {"r²SCAN": -0.04, "HSE06": 0.0, "PBEsol": -0.18}, "initial-state_part_in_r²SCAN_eV": 0.84, "final-state_part_in_r²SCAN_eV": -0.88}], "in_r²SCAN": {"bader_charge_without_and_with_the_hole_e": [-0.02, -1.22], "species'_gain_of_bader_electrons_with_the_hole": 0.1, "range_of_the_like_atoms'_initial-state_shifts_from_this_one_eV": [-0.36, 0.06], "correction_for_the_hole's_images_already_included_eV": 3.1}}, {"line": "C 1s", "atom": "C4", "which_is": "C in benzaldehyde, bonded to 3 C", "atoms_like_it_with_itself": 1, "bond_lengths_ang": {"C": [1.4, 1.4, 1.44]}, "height_over_the_clean_face's_outermost_heavy_atom_ang": 0.7, "doubt": "Its energy was slow to settle, probably as electrons drifted into a level that the hole pulls down. So every functional's value may include some or all of that transfer, and a measured line may be split, or lie higher. ", "binding_energy_eV": {"r²SCAN": 290.91, "HSE06": 291.0, "PBEsol": 290.91}, "shifts": [{"from": "free benzaldehyde's C bonded to 3 C", "eV": {"r²SCAN": 0.13, "HSE06": 0.17, "PBEsol": 0.02}, "initial-state_part_in_r²SCAN_eV": 0.98, "final-state_part_in_r²SCAN_eV": -0.85}], "in_r²SCAN": {"bader_charge_without_and_with_the_hole_e": [0.01, -1.24], "species'_gain_of_bader_electrons_with_the_hole": 0.14, "correction_for_the_hole's_images_already_included_eV": 3.04}}, {"line": "Al 2p3/2", "atom": "Al5", "which_is": "surface Al bonded to 5 O, and to O of the species", "atoms_like_it_with_itself": 1, "bond_lengths_ang": {"O": [1.82, 1.85, 1.9, 1.96, 2.13], "species O": [2.0]}, "height_over_the_clean_face's_outermost_heavy_atom_ang": -1.9, "binding_energy_eV": {"r²SCAN": 79.99, "HSE06": 79.97, "PBEsol": 79.69}, "shifts": [{"from": "the substrate's own line", "eV": {"r²SCAN": 0.8, "HSE06": 0.81, "PBEsol": 0.76}, "initial-state_part_in_r²SCAN_eV": 0.69, "final-state_part_in_r²SCAN_eV": 0.11}], "in_r²SCAN": {"bader_charge_without_and_with_the_hole_e": [2.52, 2.97], "correction_for_the_hole's_images_already_included_eV": 2.76}}], "agreement_of_the_functionals": {"shifts_whose_sign_they_agree_on": 3, "shifts_whose_sign_they_disagree_on": 0, "other_shifts_within_0.1_eV_of_zero_in_one_or_more": 2, "their_mean_span": "0.14 eV, or 20% of the shifts' mean size"}, "clean_face's_top_atoms'_binding_energies_in_r²SCAN_eV": ["O bonded to H and 2 Al, 1.3 Å deep: 537.32", "O bonded to H and 2 Al, 2.4 Å deep: 537.54", "Al bonded to 5 O, 1.4 Å deep: 79.40", "Al bonded to 5 O, 3.2 Å deep: 79.84", "O bonded to H and Al, 0.0 Å deep: 536.31", "O bonded to H and Al, 0.5 Å deep: 537.19", "O bonded to H and 3 Al, 2.9 Å deep: 537.35", "Al bonded to 6 O, 2.8 Å deep: 79.67", "O bonded to 3 Al, 2.8 Å deep: 535.97", "O bonded to 3 Al, 2.8 Å deep: 536.76", "Al bonded to 4 O, 3.0 Å deep: 79.31", "O bonded to 2 Al, 2.5 Å deep: 535.84"], "structure": {"about": "In Å, with z along the outward normal. The atoms with lines are numbered, and the rest of the species and the slab's nearest atoms follow.", "cell_ang": [[10.363, 0.0, 0.0], [-0.074, 10.699, 0.0], [0.0, 0.0, 24.0]], "atoms": ["O1 0.00 0.00 0.00", "C2 -1.22 -0.16 0.17", "C3 -2.96 -3.83 1.25", "C4 -1.81 -1.36 0.71", "Al5 0.69 0.25 -1.86", "C -1.02 -2.39 1.25", "C -1.60 -3.62 1.52", "C -3.75 -2.81 0.73", "C -3.17 -1.57 0.48", "H -1.92 0.61 -0.17", "H 0.04 -2.22 1.42", "H -1.00 -4.42 1.93", "H -3.39 -4.80 1.43", "H -4.80 -2.98 0.50", "H -3.76 -0.77 0.04", "O 1.74 -1.24 -1.85", "O 2.01 1.41 -1.29", "O -0.89 -0.68 -2.37", "O -0.44 1.77 -2.38", "O 1.68 0.58 -3.71", "H -0.09 -3.56 -0.50", "O -7.11 -2.84 0.03", "H -7.02 -1.97 0.43", "H 1.75 2.25 -0.86", "O 6.09 -1.63 -2.46", "O -3.42 1.18 -2.37", "Al -1.77 0.76 -2.94", "Al 2.67 -1.01 -3.44", "Al 3.03 1.64 -2.80", "O 0.71 -3.84 -0.95", "H -4.17 2.55 0.05", "H -3.00 4.71 -1.37", "Al 5.71 -0.03 -2.95", "Al -0.87 -2.04 -3.50", "Al 0.16 3.09 -3.35", "O -3.88 3.24 -0.55", "O 0.78 -2.24 -4.05", "H 4.64 -2.11 -2.60", "O 3.99 0.12 -2.72"]}, "run_times": ["the ground state of a slab in VASP, in PBEsol and then r²SCAN and then HSE06, with its answer to a field (125 atoms): 560 s on 16 vCPUs (AMD EPYC).", "a core hole of a slab in VASP, in PBEsol and then r²SCAN and then HSE06, 5 runs (125 atoms): 451 to 1,019 s each on 16 vCPUs (AMD EPYC, Intel Xeon).", "a core hole of a slab in VASP, in r²SCAN and then HSE06, 2 runs (125 atoms): 416 to 790 s each on 16 vCPUs (AMD EPYC, Intel Xeon)."]}